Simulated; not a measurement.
{"film": "amorphous In₂O₃", "defect": "an oxygen vacancy", "series": "Oxygen vacancies in amorphous In₂O₃, from site to site", "method": "Plane-wave PAW DFT in our DFT code, at the one k-point (¼, ¼, ¼) and at the film's own fixed lattice. r²SCAN found the structures, with the middle of a smooth cutoff at 330 eV in the searches and then at 540 eV. HSE06, DD-PBE0 and HISS are single points at those structures, at 510 eV. DD-PBE0 has 1/ε∞ = 0.243 of exact exchange, by the film's calculated ε∞, and HISS is a double range-separated hybrid. An even number of electrons was relaxed without spin, and then tested for a lower magnetic state in r²SCAN, but in the hybrids only at saddles with a narrow gap. \"HSE06, relaxed\" is no single point, but has each structure converged again in HSE06. At each charge DFT relaxed starting structures about the site, and for a full shell that stayed there a learned potential proposed more. The lowest form at the site was taken, which needn't be the lowest in the cell. Where hops were searched, it then settled, step by step, into any lower minimum that it reaches with its electrons kept, either over less than 0.2 eV or, if that minimum is no hop away, by a way no higher than its lowest hop. Values are for the settled form unless they say otherwise. A vacancy lies at that O site of the perfect film which is left over when all O are matched to those by the least movement, so it can move while trapped electrons stay on some of the same metals. An ionised one often settles at another site, and its main level then includes that move. Annealing, which wasn't done, would let an ionised one find lower sites and the glass close up further about it, and so raise its levels. A formation energy has the Fermi level at the conduction edge, counts O from ½O₂ and H from ½H₂ at rest, and has Kumagai and Oba's correction for a charge's images. A level (q/q′) is the Fermi level at which those charges tie. Levels are counted from the same method's conduction edge in the perfect cell, with its atoms at rest, so a negative one is in the gap and a positive one in the band. That edge is at Γ, from a 2×2×2 mesh. Electrons that spread over more than a quarter of the atoms are the band's, and give no value. Atoms' shares and charges, lengths and harmonic wavenumbers are r²SCAN's. A free energy adds the ideal gas and three modes for each atom that comes or goes, and no other change in the film's vibrations or edges. To see whether the glass itself had relaxed, each full shell's form was undone, with any missing O put back in the best of up to 25 holes. A form one hop away wasn't, and may include such a gain. It's the end of one of the lowest few hops, and others may end lower. In, Ga and Zn count as bonded to O within 2.65, 2.35 and 2.5 Å, and to H within 2.45, 2.2 and 2.25. A bond to O is broken or made if it passes that by 0.15 Å on both sides. Coordinates are in Å from the O, the vacant site, the H or the middle of two H.", "film's_making": "The film is modelled by 7 cubic, periodic and stoichiometric cells of 180 atoms, with no surface and no hydrogen of their own. A learned potential cooled each from a melt, at 30 K/ps from 1,900 to 700 K, at no pressure. Most compositions were cooled more slowly, but those like this one then tend to crystallise. 5 more of this film's cells were dropped for beginning to crystallise. r²SCAN relaxed the cells to zero pressure, though a cube keeps a shear stress of about 1 GPa, and aged them: it put a vacancy (neutral, and +2) or a proton at each O, or a hydride beside each metal atom, relaxed, undid that and relaxed again, and kept any form that was over 0.04 eV lower with no O–O or metal–metal bond. A wider search can still find lower ones. A sputtered or ALD film isn't made so, and its structure may differ.", "known_errors": "At 34 sites r²SCAN's search was repeated with twice the effort and another seed. Of their 60 forms, 49 kept their energy within 0.05 eV. Seven came out lower, by up to 0.4 eV (about 30% of r²SCAN's gap), and four higher, by up to 0.75. Forms in five compositions were relaxed again in cells eight times as large, in r²SCAN at the lower cutoff and with no new search. Some bare vacancies then gave their electrons to the band, and fell by 0.4 to 1.5 eV (30% of r²SCAN's gap or more), so the small cell can hold forms that a film wouldn't. They were all three neutral ones whose filled level lay within 0.3 eV of the conduction edge, three of 13 from there to 0.7, and seven of nine at +1 within 0.6, but none of 13 deeper forms. With electrons kept at the defect, 39 levels moved by 0.05 eV (root mean square; 4% of that gap), and 81 formation energies by 0.06, but 20 others, in which more than five atoms move over 0.5 Å, by 0.18 (15%). At the same structures, 16 r²SCAN levels differed in VASP by 0.04 eV, and 40 formation energies by 0.07 (root mean squares; 3 and 5% of the gap). From each method's conduction edge, 29 levels lay on average 0.57 eV higher in r²SCAN than in the RPA with G₀W₀'s edge, and 0.40 higher in HSE06 (19 and 14% of G₀W₀'s gap). DD-PBE0's and HISS's differed from the RPA's by 2 and 5% of it (root mean squares), though their gaps are 17% wider. Where the ionised vacancy barely stays at its site, how far it settles depends on the search. ", "lab_check": "We found no measured thermodynamic level or formation energy of this defect in an amorphous film, so those and their trends with composition are unchecked. In crystalline ZnO, each method makes the vacancy deep, with no stable +1 charge, as is observed. Its filled level's depth there was 32% (1.0 eV) less than its absorption peak's energy in HSE06, which misses our bar of 0.8 eV, and 9 to 11% less in DD-PBE0 and HISS. With no bar set, 53 neutral vacancies' filled levels in amorphous InGaZnO₄ were compared with the mean optical depths of states in two sorts of transistor, which were put down to vacancies only by comparison with DFT. On average HSE06's were 17 and 31% too shallow, DD-PBE0's 36 and 13% too deep, and HISS's within 15%. HSE06's gap of amorphous InGaZnO₄ is 21% under measured ones, and DD-PBE0's and HISS's are 8 to 9% over.", "cell": {"atoms": "In72 O108", "side_Å": 13.55, "film's_density_g/cm³": 6.77}, "site": "cell 2, site 78 (In3), an O that was chosen at random, apart from its cell's others", "that_O_in_the_perfect_film": {"its_metals_(and_how_many_O_each_has)": "In at 2.07 Å (5 O), In at 2.08 Å (6 O), In at 2.14 Å (6 O)", "Bader_charge_e": -1.32, "electron's_potential_energy_over_the_mean_at_O_eV": 0.48, "atoms_within_3.5_Å_xyz": "O 0.00 0.00 0.00; In -0.12 1.60 -1.32; In 0.97 -1.15 1.44; In -1.32 -1.36 -1.00; O -0.19 -2.82 0.41; O -1.58 0.41 -2.44; O 2.56 -1.60 0.14; O -2.90 -0.99 0.35; O -1.49 2.70 -0.23; O 1.55 2.65 -0.68; O -0.50 -0.89 3.05; O 1.98 0.53 2.51; In 2.24 2.06 1.16; O 0.08 -2.26 -2.35; O 0.95 0.85 -3.04"}, "cell's_gap_eV": {"r²SCAN": 1.09, "HSE06": 2.04, "DD-PBE0": 2.66, "HISS": 2.96, "HSE06, relaxed": 2.1}, "calculated_static_permittivity_in_the_correction": 15.9, "charges": [{"charge": "+2", "starting_structures": "29, of which 1 went to another place or bonding", "film's_change": {"furthest_move": "O by 1.02 Å", "move_over_0.5_Å": "4 O and 1 In", "bonds_broken": "4 In–O", "bonds_made": "2 In–O"}, "atoms_within_3.5_Å_xyz": "O 1.85 -0.96 -0.27; In 0.99 -1.24 1.54; In -1.51 -1.43 -1.12; In -0.26 1.98 -1.68; O -0.29 -2.67 0.38; O -1.58 0.38 -2.26; O -2.72 -0.79 0.42; O -1.58 2.58 -0.22; O 1.51 2.64 -0.84; O 1.97 0.52 2.42; O -0.49 -0.87 3.01; In 2.17 2.08 1.04; O -0.03 -2.22 -2.42; O 0.87 0.86 -3.14; O 0.13 2.57 2.36", "formation_energy_eV": {"r²SCAN": 1.99, "HSE06": 2.04, "DD-PBE0": 2.6, "HISS": 3.11, "HSE06, relaxed": 2.11}, "of_which_the_images'_correction_in_r²SCAN_eV": 0.25, "a_lower_form_one_hop_away": {"hop": "the vacancy moves", "barrier_in_r²SCAN_eV": 0.68, "formation_energy_eV": {"r²SCAN": 1.68, "HSE06": 1.68, "DD-PBE0": 2.24, "HISS": 2.75, "HSE06, relaxed": 1.77}}}, {"charge": "+1", "starting_structures": "4, of which 4 gave electrons to the conduction band", "no_form": "r²SCAN found none here, and the hybrids weren't tried."}, {"charge": "0", "starting_structures": "31, of which 11 gave electrons to the conduction band", "trapped_electrons": {"of_the_highest_filled_level": "In with 4 O has 21% (and gains 0.68 e), In with 5 O has 8% (and gains 0.25 e), In with 5 O has 5% (and gains 0.18 e)", "closest_of_those_metals": "In–In at 2.96 Å, against 3.20 in the perfect film"}, "film's_change": {"furthest_move": "In by 0.58 Å", "move_over_0.5_Å": "1 In"}, "atoms_within_3.5_Å_xyz": "In 0.03 1.17 -0.95; In 0.93 -1.07 1.43; In -1.38 -1.43 -1.07; O -0.25 -2.71 0.41; O 2.42 -1.45 0.04; O -1.40 2.50 -0.18; O -1.59 0.37 -2.41; O -2.80 -0.88 0.37; O 1.60 2.53 -0.65; O -0.51 -0.83 3.03; O 0.94 0.83 -2.94; O 1.97 0.58 2.50; O 0.08 -2.28 -2.37; In 2.47 2.06 1.16", "trapped_electrons'_Kohn–Sham_level_eV": {"r²SCAN": -0.14, "HSE06": -0.51, "DD-PBE0": -1.09, "HISS": -0.89, "HSE06, relaxed": -0.65}, "formation_energy_eV": {"r²SCAN": 3.36, "HSE06": 3.11, "DD-PBE0": 3.13, "HISS": 3.6, "HSE06, relaxed": 3.12}}], "level_(+2/0)_from_the_conduction_edge_eV": {"r²SCAN": 0.68, "HSE06": 0.54, "DD-PBE0": 0.27, "HISS": 0.24, "HSE06, relaxed": 0.51}, "that_level_with_the_lower_forms_one_hop_away_eV": {"r²SCAN": 0.84, "HSE06": 0.71, "DD-PBE0": 0.44, "HISS": 0.42, "HSE06, relaxed": 0.68}, "stable_charge_at_the_conduction_edge,_before_any_hop": {"r²SCAN": "+2", "HSE06": "+2", "DD-PBE0": "+2", "HISS": "+2", "HSE06, relaxed": "+2"}, "those_methods_agree_on_it": true, "notes": ["At charge 0, in r²SCAN, the highest filled level lies over the conduction edge or within 0.3 eV of it, so in a larger cell the band may take its electrons.", "At charge 0, r²SCAN's search found a way under 0.2 eV high on which it gives electrons to the conduction band."], "note_on_the_runs": "A run of rough relaxations has up to four, with the time of all and the steps of the longest.", "run_times": ["rough r²SCAN relaxations of a search, in our DFT code, 28 runs (179 to 180 atoms): 54 to 552 s each on 8 vCPUs (AMD EPYC).", "relaxations with a learned potential, and not DFT, 2 runs (179 atoms): 8 s each on one shared H100.", "r²SCAN relaxation and single point, in our DFT code, 3 runs (179 to 180 atoms): 180 to 355 s each on 8 vCPUs (AMD EPYC).", "single points in HSE06, DD-PBE0, HISS, with the search for lower states, in our DFT code, 3 runs (179 to 180 atoms): 41 to 50 s each on one H200.", "HSE06 relaxation and single point, in our DFT code, 3 runs (179 to 180 atoms): 24 to 27 s each on one H200.", "rough r²SCAN relaxations of a search, in our DFT code (179 atoms): 316 s on 4 vCPUs (AMD EPYC).", "the molecule O₂ in each method, in our DFT code (2 atoms): 53 s on one H200.", "r²SCAN force constants by finite differences, in our DFT code (180 atoms): 344 s on 8 vCPUs (AMD EPYC).", "single points in r²SCAN, HSE06, DD-PBE0, HISS, with the search for lower states, in our DFT code (180 atoms): 145 s on one H200.", "single points in HSE06, with the search for lower states, in our DFT code (180 atoms): 43 s on one H200."]}